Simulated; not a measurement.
{"formula": "TlAgFeCl5", "space_group": "C2/c", "property": "refractive index and optical absorption", "method": {"name": "r²SCAN+U+rVV10 by independent particles, moved to HSE06's gap, without excitons, local fields, phonons or spin–orbit coupling", "program": "dft", "known_error": "We have no test on magnets, and in our tests on 54 other crystals with direct gaps over 1.2 eV, it missed the refractive index measured below the gap by 3% on average."}, "notes": ["In a magnet one shift for all transitions is crude, and those within an ion's own shell, which colour many such crystals, are missing. If p, d or f levels of Tl form a band edge, spin–orbit coupling mixes them, which can brighten a weak or forbidden transition, though not one that parity forbids.", "The onsets share the error of HSE06's gap. In our tests on 44 magnetic insulators of 3d metals, HSE06 missed the measured gap, mostly an edge of absorption, by 0.7 eV on average, and was usually too wide.", "The remaining notes are on the crystal's structure and ground state.", "In our tests on five chlorides and bromides, the gap in r²SCAN with a U was up to 1.5 eV too narrow.", "r²SCAN+U+rVV10 can choose the wrong magnetic order, or give one to a crystal that really has none."], "structure": {"cell": {"a": 8.967, "b": 12.183, "c": 8.688, "beta": 111.7}, "sites": [["Tl", "4e", 0, 0.3358, 0.25], ["Ag", "4a", 0, 0, 0], ["Fe", "4e", 0, 0.673, 0.25], ["Cl", "4e", 0, 0.0892, 0.25], ["Cl", "8f", 0.1268, 0.2209, 0.6308], ["Cl", "8f", 0.1678, 0.4293, 0.9499]], "relaxed_in": "r²SCAN+U+rVV10 (U = 2.5 eV on Fe)", "starting_structure": "a calculated one from the Alexandria database"}, "values": {"refractive_index_at_long_wavelengths": 2.0, "electronic_permittivity": 3.99, "refractive_index_at_589_nm": 2.13, "refractive_index_at_589_nm_by_polarisation": {"at 8° from c": 1.59, "at 30° from a": 2.34, "nearly perpendicular to the ac plane": 2.46}, "birefringence_at_long_wavelengths": 0.064, "birefringence_at_589_nm": 0.87, "abbe_number": null, "onset_of_direct_absorption_at_1_per_μm_eV": 1.94, "onset_above_band_gap_eV": 0.01, "onset_of_direct_absorption_at_10_per_μm_eV": 2.03, "direct_absorption_at_589_nm_per_μm": 7.6, "efficiency_of_an_ideal_solar_cell_0.5_μm_thick_by_direct_absorption_percent": 22.5}, "ground_state": {"method": "r²SCAN+U+rVV10", "program": "dft", "energy_above_hull_meV_per_atom": 33, "magnetic_order": "antiferromagnetic"}, "notes_on_the_results": {"notes": ["Every transition is moved up by 0.89 eV, which makes the least direct gap 1.94 eV, as in HSE06. That is also its band gap, to within 0.02 eV.", "The transition across r²SCAN+U+rVV10's least direct gap is weak: its Kane energy 2|p|²/m is 0.10 eV, as a mean over polarisations. That is summed over the 2 transitions within about 0.03 eV of the lowest. No transition at that point up to 3.0 eV higher has a mean Kane energy of 1 eV. But absorption is strong just above that gap, so the transition across the least direct gap doesn't describe the edge.", "The polarisations' onsets lie close together: their spread, from where one reaches 1 per μm to where all do, is 0.02 eV.", "Up to 9 eV, the mean ε₂, smoothed by 0.1 eV, has peaks of 1.8 at 2.4 eV, 1.9 at 3.5 eV, 1.7 at 4.6 eV and 4.1 at 7.2 eV.", "Light of 589 nm lies above the direct gap, so the index there is the real part of a complex one, which we haven't tested and which can change fast with the wavelength. The mean index doesn't rise from 656 nm to 486, where it is 2.34 and 1.81, so it has no Abbe number.", "The mean indices, the absorption, its onsets and the efficiency are from n and k averaged over the three principal polarisations, whose permittivities are the eigenvalues of the complex tensor. The electronic permittivity is the mean of those eigenvalues in the static limit, and so needn't be the mean index squared. At 589 nm the three polarisations have indices of 1.59, 2.34 and 2.45, and coefficients 4πk/λ of 10, 7.0 and 5.8 per μm. Where the polarisations differ much, a real film or powder can be far from their mean, depending on its grains' size and orientation.", "Sunlight (AM1.5G) offers 16.1 mA/cm² above the band gap of 1.93 eV, of which a film 500 nm thick on a mirror, with no reflection at its front, absorbs 14.9. With only the radiative loss of a perfect absorber with that gap, a film's efficiency would be 22.5%."]}, "run_times": {"this_property": ["HSE06 single point with band energies (32 atoms, 8 k-points, bands at 5 k-points, spin-polarised): 2.3 min on 32 vCPUs (Intel Xeon).", "r²SCAN+U+rVV10 single point with independent-particle optics (32 atoms, 64 k-points, 32-point k-mesh for the optics, 343 bands, k·p interpolation between the k-points, spin-polarised): 6.5 min on 16 vCPUs (Intel Xeon).", "r²SCAN+U+rVV10 single point with independent-particle optics (32 atoms, 64 k-points, 1 k-point for the optics, 69 empty bands, spin-polarised): 2.6 min on 16 vCPUs (AMD EPYC).", "Together these used 3.7 vCPU-hours."]}}